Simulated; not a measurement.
{"formula": "NaCuMgF6", "space_group": "P312", "property": "relaxed structure and formation energy", "method": {"name": "r²SCAN", "program": "dft", "known_error": "On oxides and halides in our tests, it missed measured formation enthalpies by 0.07 eV per atom and volumes by 1% on average. Its competing phases and elements may have used any of our builds. Put on one zero, their energies agreed within 0.13 meV per atom in nine of ten, but about one magnetic run in fifty ended in another state."}, "notes": ["A learned potential took the relaxation's first steps, and DFT finished it. No distortion of lower symmetry was looked for, except any that an order of spins or orbitals brings, so the crystal may be unstable against one.", "The hull is built from a list of measured and predicted phases of these elements, in the same method. Most of those were relaxed by a learned potential and then loosely by DFT, which in a few left the potential's cell as it was.", "In our tests the cohesive energies of 22 transition metals missed by 0.4 eV per atom on average, and a compound carries its elements' errors in proportion.", "The formation energy is relative to bcc Na, fcc Cu, hcp Mg and F₂ molecules.", "Our list of phases has no other structure of this formula, so none was compared.", "Its gap is called direct or indirect in the zone of the magnetic cell, which is twice as large as the crystal's primitive cell and folds its bands.", "r²SCAN can choose the wrong magnetic order, or give one to a crystal that really has none."], "caution": "Some of these results are doubtful; see the notes after them.", "structure": {"cell": {"a": 5.11, "c": 4.858}, "sites": [["Na", "1a", 0, 0, 0], ["Cu", "1d", "1/3", "2/3", 0.5], ["Mg", "1f", "2/3", "1/3", 0.5], ["F", "6l", 0.0133, 0.3692, 0.2853]], "relaxed_in": "r²SCAN", "before_relaxation": {"source": "a calculated one from the Alexandria database", "space_group": "P312", "cell": {"a": 5.204, "c": 4.946}, "sites": [["Na", "1a", 0, 0, 0], ["Cu", "1d", "1/3", "2/3", 0.5], ["Mg", "1f", "2/3", "1/3", 0.5], ["F", "6l", 0.0109, 0.3694, 0.2853]]}}, "values": {"formation_energy_eV_per_atom": -2.716, "energy_above_hull_meV_per_atom": 0, "cohesive_energy_eV_per_atom": 4.04, "band_gap_eV": 2.24, "gap_is_direct": false, "least_direct_gap_eV": 2.26, "density_g_per_cm3": 3.4, "volume_Å3_per_atom": 12.21, "magnetic_order": "antiferromagnetic", "kind_of_order_is_decided_in_this_method": true, "net_moment_μB_per_formula_unit": 0.0, "dimensions_of_bonding": 3, "is_polar": false, "nearest_neighbours_Å": {"Cu–F": 1.89, "Mg–F": 1.98, "Na–F": 2.31}, "neighbours": {"Na": "6 F at 2.31 Å [NaF₆ octahedron, angles 88 to 94°]", "Cu": "6 F at 1.89 Å [CuF₆ octahedron, angles 83 to 93°]", "Mg": "6 F at 1.98 Å [MgF₆ octahedron, angles 79 to 95°]", "F": "1 Cu at 1.89 Å, 1 Mg at 1.98 Å and 1 Na at 2.31 Å"}, "shortest_distances_of_other_pairs_Å": {"Cu–Mg": 2.95, "Na–Cu": 3.82, "Na–Mg": 3.82}, "lowest_mixture_of_other_formulas": [{"formula": "NaCuF4", "space_group": "Cmc2_1", "share_of_atoms": 0.667, "formation_energy_eV_per_atom": -2.153, "structure_is_from": "our own calculations"}, {"formula": "MgF2", "space_group": "P4_2/mnm", "share_of_atoms": 0.333, "formation_energy_eV_per_atom": -3.835, "structure_is_from": "the Materials Project"}], "energy_above_that_mixture_meV_per_atom": -2}, "notes_on_the_results": {"notes": ["The lowest orders that were compared lie within 1 meV per magnetic atom of each other, so in this method the crystal would order only below about 10 K, if at all, unless other pairs of spins couple more strongly.", "Through its 6 F, Na shares corners with 6 Cu and 6 Mg. Through its 6 F, Cu shares edges with 3 Mg, and corners with 6 Na. Through its 6 F, Mg shares edges with 3 Cu, and corners with 6 Na.", "Without a U, the gap in r²SCAN of a compound with moments on an open d shell can be several times too narrow."]}, "run_times": {"relaxation_and_ground_state": ["The learned potential PET-MAD, first guess at the structure, which DFT may not use (9 atoms): 10 s on 4 vCPUs (Intel Xeon).", "r²SCAN single point, 9 runs: from 11 s (9 atoms, 96 k-points, light settings) to 32 s (9 atoms, 8×8×8 k-mesh, spin-polarised) on 4 vCPUs (Intel Xeon), summing to 2.8 min.", "r²SCAN single point, 2 runs (spin-polarised): 27 s (18 atoms, 256 k-points) and 28 s (36 atoms, 48 k-points, light settings) on 16 vCPUs (Intel Xeon).", "r²SCAN relaxation (9 atoms, 96 k-points, spin-polarised, 6 steps): 36 s on 4 vCPUs (Intel Xeon).", "r²SCAN single point with band energies, 2 runs (18 atoms, 256 k-points, spin-polarised): 16 s (bands at 19 k-points) and 32 s (bands at 53 k-points) on 16 vCPUs (Intel Xeon).", "Together these used 42 vCPU-minutes."]}}